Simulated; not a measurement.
{"formula": "Ag6CrSiO8", "space_group": "I4_1/amd", "property": "Seebeck coefficient against doping and temperature", "of": {"carriers": "holes"}, "method": {"name": "Boltzmann equation at a constant relaxation time, on r²SCAN's bands with spin–orbit coupling", "program": "The DFT code and BoltzTraP2 26.3.1", "known_error": "In our tests on six undoped semimetals at 300 K, it had the wrong sign in four, and missed the measured coefficients by 9 to 177 μV/K. In later tests with the DFT code on ScAs and WSi₂, whose bands overlap by over 1 eV, it had the right signs, and missed their small coefficients by up to 7 μV/K. In our tests on 18 doped crystals with gaps under 1 eV in r²SCAN, it missed 76 measured coefficients by 24 μV/K in the median, and nine in ten by under 100."}, "notes": ["BoltzTraP2 interpolated the bands from 62 k-points that symmetry leaves distinct, and misses further points near the edges by about 2 meV.", "The undoped values hang on the gap, and the coefficient above all on the assumption that electrons and holes have the same relaxation time.", "Each mass is that of one parabolic band with as many holes and the same conductivity or Seebeck coefficient. Those are of the holes alone, and count the undoped crystal's own among them.", "The values without an axis are for grains of all orientations side by side.", "While one sign of carrier conducts, the coefficient depends on how the relaxation time changes with energy, and not on its length. The second set of values has scattering in proportion to the density of states, which in doped crystals missed measurements by more, nearly always falling short, and sometimes had the wrong sign.", "Doping only moves the Fermi level in the static crystal's bands, which is crude at 10²¹ per cm³. Phonon drag and polarons are left out, and whether the crystal can be so doped or so heated isn't calculated."], "caution": "Some of these results are doubtful; see the notes after them.", "values": {"net_doping_per_cm3": [1e+18, 1e+19, 1e+20, 1e+21], "seebeck_coefficient_microvolt_per_K": {"300 K": [-28, -21, 39, 40], "600 K": [-44, -40, -4, 55], "900 K": [-64, -63, -43, 47]}, "seebeck_coefficient_with_scattering_by_density_of_states_microvolt_per_K": {"300 K": [-106, -104, -63, 5], "600 K": [-97, -98, -100, -19], "900 K": [-96, -97, -102, -76]}, "seebeck_coefficient_by_axis_microvolt_per_K": {"a": {"300 K": [-31, -24, 37, 33], "600 K": [-51, -48, -13, 46], "900 K": [-72, -71, -54, 31]}, "c": {"300 K": [-23, -17, 41, 49], "600 K": [-32, -29, 10, 67], "900 K": [-52, -50, -27, 65]}}, "conductivity_over_relaxation_time_1e18_per_ohm_m_s": {"300 K": [3.4, 3.4, 3.6, 14], "600 K": [6.0, 5.9, 5.6, 11], "900 K": [8.7, 8.7, 8.1, 10]}, "conductivity_over_relaxation_time_by_axis_1e18_per_ohm_m_s": {"a": {"300 K": [3.1, 3.1, 3.2, 11], "600 K": [5.5, 5.4, 5.1, 9.3], "900 K": [8.0, 7.9, 7.3, 8.3]}, "c": {"300 K": [4.1, 4.0, 4.3, 19], "600 K": [7.0, 7.0, 6.8, 16], "900 K": [10, 10, 9.8, 14]}}, "undoped_seebeck_coefficient_microvolt_per_K": {"300 K": -28, "600 K": -44, "900 K": -65}, "undoped_seebeck_coefficient_with_scattering_by_density_of_states_microvolt_per_K": {"300 K": -106, "600 K": -97, "900 K": -96}, "undoped_seebeck_coefficient_by_axis_microvolt_per_K": {"a": {"300 K": -31, "600 K": -51, "900 K": -73}, "c": {"300 K": -24, "600 K": -33, "900 K": -52}}, "undoped_conductivity_over_relaxation_time_1e18_per_ohm_m_s": {"300 K": 3.4, "600 K": 6.0, "900 K": 8.7}, "undoped_conductivity_over_relaxation_time_by_axis_1e18_per_ohm_m_s": {"a": {"300 K": 3.1, "600 K": 5.5, "900 K": 8.0}, "c": {"300 K": 4.1, "600 K": 7.0, "900 K": 10}}, "undoped_carriers_of_each_sign_per_cm3": {"300 K": 4.9e+19, "600 K": 1e+20, "900 K": 1.7e+20}, "fermi_level_below_the_valence_band_top_eV": {"300 K": [-0.01, -0.01, 0.02, 0.18], "600 K": [-0.03, -0.03, 0.0, 0.16], "900 K": [-0.06, -0.06, -0.03, 0.13]}, "conductivity_mass_in_electron_masses": {"300 K": [1.1, 1.1, 1.3, 2.1], "600 K": [1.6, 1.6, 1.7, 2.5], "900 K": [2.2, 2.2, 2.3, 3.2]}, "seebeck_mass_in_electron_masses": {"300 K": [1.3, 1.3, 1.3, 1.4], "600 K": [1.3, 1.3, 1.3, 1.1], "900 K": [1.3, 1.3, 1.2, 1.0]}, "highest_power_factor_over_relaxation_time_1e10_W_per_m_K2_s": {"300 K": 3.4, "600 K": 4.4, "900 K": 2.2}, "doping_at_that_power_factor_per_cm3": {"300 K": 6e+20, "600 K": 7e+20, "900 K": 1e+21}, "seebeck_coefficient_at_that_power_factor_microvolt_per_K": {"300 K": 62, "600 K": 68, "900 K": 47}, "gap_of_these_bands_eV": 0.0}, "structure": {"origin_choice": 2, "cell": {"a": 6.952, "c": 18.215}, "sites": [["Ag", "8e", 0, 0.25, 0.1386], ["Ag", "16f", 0.2927, 0, 0], ["Cr", "4a", 0, 0.75, 0.125], ["Si", "4b", 0, 0.25, 0.375], ["O", "16h", 0, 0.0544, 0.9261], ["O", "16h", 0, 0.0562, 0.3234]], "relaxed_in": "r²SCAN", "starting_structure": "a calculated one from the Materials Project"}, "ground_state": {"method": "r²SCAN", "program": "dft", "energy_above_hull_meV_per_atom": 0, "magnetic_order": "none"}, "notes_on_the_results": {"notes": ["The undoped crystal's own electrons and holes change the coefficient by 10 μV/K or more up to 10²⁰ per cm³ at 300 K, up to 10²⁰ at 600 K and up to 10²¹ at 900 K, and the second set's often at heavier doping and lower temperature too. Those values, of which some even have their sign reversed, hang on the gap, and on giving electrons and holes the same relaxation time. r²SCAN can close a real gap. HSE06 gives these bands a gap of 0.68 eV.", "The bands have next to no gap or overlap, against a gap or overlap of under 0.05 eV without spin–orbit coupling. A narrow gap or an overlap can change much with the method, and these results with it.", "Within 0.3 eV of their top, the valence bands have maxima at a point near k = (0.05, 0.05, 0.27) (one valley). Here k is in the reciprocal axes of the conventional cell. Valleys with a barrier of under 15 meV between them count as one.", "If the real crystal has a gap, even HSE06 may leave it too narrow or closed, since the structure was relaxed without one, which can move the bonds that set it.", "The highest power factor is sought among the dopings of 10¹⁷ to 10²¹ per cm³ that give the coefficient the carriers' own sign, and leave the Fermi level within 0.5 eV of the gap. At 900 K it is still rising at one of those limits. At 300, 600 and 900 K its coefficient is under 100 μV/K in size, so the carriers' own conduction of heat would leave a poor thermoelectric.", "The remaining notes are on the crystal's structure and ground state.", "The ground state's bands, in r²SCAN, touch or overlap only slightly, and that functional can close a real gap."]}, "run_times": {"this_property": ["r²SCAN+SOC single point with band energies, 3 runs (32 atoms, 147 k-points): from 86 s (bands at 18 k-points) to 2.4 min (bands at 43 k-points) on 16 vCPUs (Intel Xeon), summing to 5.6 min.", "BoltzTraP2, band interpolation and Boltzmann transport (32 atoms, 9 bands, 62 irreducible k-points): 2 s on 4 vCPUs (AMD EPYC).", "BoltzTraP2, band interpolation and search for valleys (32 atoms, 9 bands, 62 irreducible k-points): 2 s on 4 vCPUs (AMD EPYC).", "Together these used 89 vCPU-minutes."]}}